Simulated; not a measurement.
{"formula": "BaSr2Sn6", "space_group": "P6/mmm", "property": "Mössbauer parameters", "of": {"nucleus": "119Sn"}, "method": {"name": "r²SCAN", "program": "dft", "known_error": "In our tests its isomer shifts missed 27 measured ones by 0.12 mm/s on average, and its splittings were typically a quarter off, and too large for tin(II)."}, "notes": ["The parameters are for atoms at rest. Velocities are for the γ ray of 23.87 keV. The splitting has the sign of eQVzz, for the excited level's tabulated quadrupole moment Q of −132 mb (Stone, IAEA, INDC(NDS)-0833, 2021).", "The isomer shift is against CaSnO₃ or SnO₂, from the density at the nucleus by a straight line that is fitted to the measured shifts of 27 sites. How well it ranks similar crystals hasn't been tested.", "Spin–orbit coupling is left out, which can move the gradients at and beside Sn. In our tests it moved some heavy elements' by next to nothing, and Bi's in Bi₂Se₃ by over half."], "values": {"sites": {"Sn": {"isomer_shift_mm_per_s": 2.32, "quadrupole_splitting_mm_per_s": 0.84, "Vzz_1e21_V_per_m2": -10.1, "asymmetry": 0.15, "Vzz_axis": "along c"}}}, "structure": {"cell": {"a": 8.707, "c": 4.682}, "sites": [["Ba", "1a", 0, 0, 0], ["Sr", "2c", "1/3", "2/3", 0], ["Sn", "6k", 0.336, 0, 0.5]], "relaxed_in": "r²SCAN", "starting_structure": "a calculated one from the Alexandria database"}, "ground_state": {"method": "r²SCAN", "program": "dft", "energy_above_hull_meV_per_atom": 127, "magnetic_order": "none"}, "notes_on_the_results": {"notes": ["By Löwdin's projections, Sn's valence shell holds 1.43 s and 2.74 p electrons, of which the p orbital along the axis of Vzz holds 1.06 electrons, and the two across it 0.84 each on average. These counts move charge from anions to cations, so they compare only between sites with like neighbours, and to about 0.03 electron. In our tests such counts followed large changes of a gradient, but not always those of about 10%. In a few test crystals an s electron was worth about +3.6 mm/s of shift, and a p electron −0.4."]}, "run_times": {"this_property": ["r²SCAN single point with electric field gradients, 2 runs (9 atoms): 14 s (1,800 k-points) and 14 s (896 k-points) on 16 vCPUs.", "r²SCAN single point (9 atoms, 396 k-points): 25 s on 4 vCPUs (AMD EPYC).", "Together these used 9.1 vCPU-minutes."]}}